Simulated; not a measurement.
{"formula": "Ba3Al3Si2", "space_group": "Cmcm", "property": "relaxed structure and formation energy", "method": {"name": "r²SCAN", "program": "dft", "known_error": "On alloys and other crystals with few anions or none in our tests, it missed measured formation enthalpies by 0.05 eV per atom and volumes by 1.5% on average. Its competing phases and elements may have used any of our builds. Put on one zero, their energies agreed within 0.13 meV per atom in nine of ten, but about one magnetic run in fifty ended in another state."}, "notes": ["A learned potential took the relaxation's first steps, and DFT finished it. No distortion of lower symmetry was looked for, except any that an order of spins or orbitals brings, so the crystal may be unstable against one.", "The hull is built from a list of measured and predicted phases of these elements, in the same method. Most of those were relaxed by a learned potential and then loosely by DFT, which in a few left the potential's cell as it was.", "The states at the Fermi level are averaged over about 0.1 eV.", "A label such as Ba1 counts that element's sites, in the structure's order.", "The formation energy is relative to bcc Ba, fcc Al and diamond Si.", "Our list of phases has no other structure of this formula, so none was compared."], "structure": {"cell": {"a": 4.313, "b": 13.043, "c": 16.997}, "sites": [["Ba", "4c", 0, 0.0148, 0.25], ["Ba", "8f", 0, 0.3325, 0.0943], ["Al", "4c", 0, 0.7306, 0.25], ["Al", "8f", 0, 0.0656, 0.0555], ["Si", "8f", 0, 0.3751, 0.6193]], "relaxed_in": "r²SCAN", "before_relaxation": {"source": "a calculated one from the Alexandria database", "space_group": "Cmcm", "cell": {"a": 4.325, "b": 13.035, "c": 16.999}, "sites": [["Ba", "4c", 0, 0.0173, 0.25], ["Ba", "8f", 0, 0.3336, 0.0942], ["Al", "4c", 0, 0.7335, 0.25], ["Al", "8f", 0, 0.067, 0.0552], ["Si", "8f", 0, 0.3727, 0.6191]]}}, "values": {"formation_energy_eV_per_atom": -0.388, "energy_above_hull_meV_per_atom": 46, "cohesive_energy_eV_per_atom": 3.67, "band_gap_eV": 0.0, "states_at_fermi_level_per_eV_per_atom": 0.32, "unenhanced_sommerfeld_coefficient_mJ_per_K2_per_mol_of_atoms": 0.74, "density_g_per_cm3": 3.81, "volume_Å3_per_atom": 29.88, "magnetic_order": "none", "dimensions_of_bonding": 3, "is_polar": false, "nearest_neighbours_Å": {"Al–Si": 2.53, "Ba–Al": 3.37, "Ba–Si": 3.41}, "neighbours": {"Ba1": "5 Al (2 at 3.37, 2 at 3.55 and 1 at 3.71 Å), 4 Si at 3.41 Å and 6 Ba (4 at 4.16 and 2 at 4.31 Å)", "Ba2": "4 Si (2 at 3.49, 1 at 3.67 and 1 at 3.84 Å), 7 Al at 3.54 to 3.79 Å and 6 Ba (2 at 4.16, 2 at 4.31 and 2 at 4.42 Å)", "Al1": "2 Si at 2.61 Å (116° apart) and 7 Ba (2 at 3.55, 4 at 3.66 and 1 at 3.71 Å)", "Al2": "2 Si at 2.53 Å, 1 Al at 2.55 Å and 6 Ba at 3.37 to 3.79 Å", "Si": "3 Al (2 at 2.53 and 1 at 2.61 Å) and 6 Ba at 3.41 to 3.84 Å"}, "lowest_mixture_of_other_formulas": [{"formula": "Ba3Al4Si2", "space_group": "Cmcm", "share_of_atoms": 0.562, "formation_energy_eV_per_atom": -0.414, "structure_is_from": "our own calculations"}, {"formula": "Ba3Al2Si2", "space_group": "Immm", "share_of_atoms": 0.438, "formation_energy_eV_per_atom": -0.46, "structure_is_from": "the Materials Project"}], "energy_above_that_mixture_meV_per_atom": 46}, "notes_on_the_results": {"notes": ["The relaxed crystal is itself among the listed phases, one from Alexandria.", "No moments survive from a start with parallel spins."]}, "run_times": {"relaxation_and_ground_state": ["The learned potential PET-MAD, first guess at the structure, which DFT may not use (16 atoms): 11 s on 4 vCPUs (AMD EPYC).", "r²SCAN single point, 2 runs (16 atoms): 16 s (96 k-points, light settings) and 19 s (24 k-points, spin-polarised) on 4 vCPUs (AMD EPYC).", "r²SCAN single point, 2 runs (16 atoms): 13 s (192 k-points) and 17 s (96 k-points, spin-polarised, light settings) on 16 vCPUs (AMD EPYC).", "r²SCAN relaxation (16 atoms, 96 k-points, 6 steps): 12 s on 16 vCPUs (AMD EPYC).", "r²SCAN single point with band energies (16 atoms, 108 k-points, bands at 118 k-points): 21 s on 16 vCPUs (AMD EPYC).", "Together these used 20 vCPU-minutes."]}}